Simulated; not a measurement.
{"formula": "FeAsO4", "space_group": "P3_121", "property": "Bader charges", "method": {"name": "r²SCAN+U (U = 2.5 eV on Fe), with Bader's analysis of the density", "program": "our DFT code", "known_error": "In our tests on over 100 crystals, our DFT code's and VASP's mean charges of an element differed by 0.01 e in the median, and by about 0.3 e at most, in perchlorates, where our DFT code's match a calculation with all the electrons."}, "notes": ["A Bader charge is not an oxidation state: in a salt it's usually smaller, and in an alloy it also counts how the atoms share the space.", "Our own script averages the atoms' charges, and gives any maximum of the density on a bond between two like atoms of a non-metal or metalloid to those atoms.", "The remaining notes are on the crystal's structure and ground state.", "In our tests on oxides, the gap in r²SCAN with a U missed measured ones by 0.5 eV on average, and was about as often too wide as too narrow.", "r²SCAN+U can choose the wrong magnetic order, or give one to a crystal that really has none."], "caution": "The crystal's structure or ground state is in some doubt; see the notes after the results.", "structure": {"cell": {"a": 5.134, "c": 11.617}, "sites": [["Fe", "3a", 0.4507, 0, "1/3"], ["As", "3b", 0.4467, 0, "5/6"], ["O", "6c", 0.0874, 0.6801, 0.2803], ["O", "6c", 0.1102, 0.7113, 0.7939]], "relaxed_in": "r²SCAN+U (U = 2.5 eV on Fe)", "starting_structure": "a guess, made by putting other elements into another crystal's structure, and relaxing or resizing it with learned potentials"}, "values": {"mean_charges_e": {"Fe": 1.95, "As": 2.89, "O": -1.21}, "mean_basin_volumes_Å3": {"Fe": 9.8, "As": 7.7, "O": 17.7}}, "ground_state": {"method": "r²SCAN+U", "program": "our DFT code", "energy_above_hull_meV_per_atom": 27, "magnetic_order": "antiferromagnetic"}, "notes_on_the_results": {"notes": ["The remaining notes are on the crystal's structure and ground state.", "The crystal lies 27 meV per atom above another structure of this formula, one from our own calculations in space group Pbcn.", "Another structure of this formula, a measured one (COD 1544550) in space group P2_1/c, lies 24 meV per atom below the crystal."]}, "run_times": {"this_property": ["Our DFT code, r²SCAN+U single point with Bader charges (36 atoms, 128 k-points, spin-polarised): 56 s on 16 vCPUs (AMD EPYC)."]}}